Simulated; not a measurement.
{"formula": "Ba3B6O11F2", "space_group": "P2_1", "property": "surface energy and band edges", "of": {"face": "(0 0 1)", "termination": "BaO, with BO at 0.28 Å beneath it as cut"}, "method": {"name": "r²SCAN on a slab, with HSE06 for the band edges that are marked so", "program": "dft", "known_error": "In our tests on ten faces, ionisation energies were on average 0.4 eV off in HSE06 and 0.8 in r²SCAN, and up to 1.1 and 1.7 too low (MgO), and seven faces' affinities 0.3 and 0.4 eV off on average, and up to 0.9 and 1.2; the surface energy is untested."}, "notes": ["The band edges are the crystal's own, and leave out the face's states in the gap.", "The cut breaks 10.7 Ba–O (2.71 to 3.15 Å), 3.6 Ba–F (2.56 Å) and 3.6 B–O (1.46 Å) bonds per nm², for the two new faces together.", "The slab is bare and stoichiometric. A learned potential (PET-OMat) chose its cut and starting positions, from which r²SCAN relaxed it, with its middle held. A reconstruction may have been missed.", "The remaining notes are on the crystal's structure and ground state.", "The gap in r²SCAN is typically 20 to 30% too narrow, by our tests."], "values": {"surface_energy_J_per_m2": 0.76, "ionisation_energy_eV": 5.59, "electron_affinity_eV": -0.35, "ionisation_energy_hse06_eV": 6.42, "electron_affinity_hse06_eV": -0.65, "filled_surface_states_above_valence_top_eV": 0.4, "tensile_surface_stress_averaged_over_directions_N_per_m": 0.0, "outer_atoms_move_out_from_slab_middle_A": {"O": -0.17, "Ba": -0.2}}, "structure": {"cell": {"a": 6.571, "b": 8.521, "c": 9.696, "beta": 101.27}, "sites": [["Ba", "2a", 0.0054, 0, 0.2398], ["Ba", "2a", 0.4363, 0.1537, 0.9649], ["Ba", "2a", 0.4383, 0.6465, 0.4578], ["B", "2a", 0.0052, 0.3202, 0.4524], ["B", "2a", 0.0791, 0.6274, 0.1358], ["B", "2a", 0.0821, 0.8528, 0.9338], ["B", "2a", 0.0916, 0.0959, 0.6349], ["B", "2a", 0.289, 0.3818, 0.2026], ["B", "2a", 0.3091, 0.8596, 0.7335], ["O", "2a", 0.0067, 0.6761, 0.2648], ["O", "2a", 0.0538, 0.4765, 0.4483], ["O", "2a", 0.0578, 0.022, 0.9584], ["O", "2a", 0.1164, 0.2917, 0.1582], ["O", "2a", 0.1214, 0.773, 0.0692], ["O", "2a", 0.1415, 0.2207, 0.535], ["O", "2a", 0.1765, 0.7612, 0.6237], ["O", "2a", 0.2618, 0.8214, 0.8687], ["O", "2a", 0.2841, 0.5414, 0.1864], ["O", "2a", 0.2876, 0.0241, 0.6958], ["O", "2a", 0.4704, 0.307, 0.2637], ["F", "2a", 0.3583, 0.4359, 0.8874], ["F", "2a", 0.3675, 0.933, 0.3863]], "relaxed_in": "r²SCAN", "starting_structure": "a measured one from the Crystallography Open Database", "slab": {"atoms": 132, "thickness_A": 28.5, "surface_cell": {"a": 6.57, "b": 8.52, "gamma": 90.0}}}, "ground_state": {"method": "r²SCAN", "program": "dft", "energy_above_hull_meV_per_atom": 0, "magnetic_order": "none"}, "notes_on_the_results": {"notes": ["The slab's lowest empty level lies 0.7 eV below the crystal's conduction band. It isn't counted as a state of the face, since it is bound by under 0.7 eV, if at all, and so probably spreads into the vacuum."]}, "run_times": {"this_property": ["The learned potential PET-OMat, first guess at the structure, which DFT may not use (44 atoms): 15 s on 4 vCPUs (AMD EPYC).", "The learned potential PET-OMat, screening and relaxations of candidate slabs, 5 runs: from 3.0 min (at most 128 atoms, 1 face) to 11 min (at most 200 atoms, 8 faces) on 16 vCPUs, summing to 35 min.", "r²SCAN single point, 21 runs: from 10 s (44 atoms, 32 k-points) to 8.4 min (132 atoms, 45 k-points, cell with vacuum) on 16 vCPUs, summing to 27 min.", "r²SCAN relaxation in a fixed cell, 8 runs (cell with vacuum): from 43 s (88 atoms, 4 k-points, 8 steps) to 94 s (132 atoms, 6 k-points, 7 steps) on 16 vCPUs (AMD EPYC), summing to 8.9 min.", "r²SCAN single point with band energies, 4 runs (132 atoms, cell with vacuum): from 2.9 min to 3.7 min (both of those: 6 k-points, bands at 17 k-points) on 16 vCPUs (AMD EPYC), summing to 13 min.", "r²SCAN single point with band energies, 2 runs (44 atoms, bands at 1 k-point): 31 s (12 k-points) and 38 s (16 k-points) on 4 vCPUs (AMD EPYC).", "HSE06 single point with band energies (44 atoms, 12 k-points, bands at 1 k-point): 52 s on 16 vCPUs (AMD EPYC).", "HSE06 single point, 3 runs (88 atoms, 4 k-points, cell with vacuum): 80 s to 1.9 min each on 16 vCPUs (AMD EPYC), summing to 5.0 min.", "Together these used 24 vCPU-hours.", "These runs were for 6 cuts of its faces together."]}}